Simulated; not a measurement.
{"formula": "Cu6MgS6", "space_group": "R-3m", "property": "plasma frequency and Fermi velocity", "method": {"name": "r²SCAN", "program": "The DFT code and BoltzTraP2 26.3.1", "known_error": "In our tests on 28 metals, its plasma frequencies missed the measured ones by 13% in the median and were mostly too high, most of all in the magnets Fe and FeSn, at 1.7 and 2.6 times the measured."}, "notes": ["BoltzTraP2 interpolated the bands from 1990 irreducible k-points. The sums over the Fermi surface are at 300 K, without spin–orbit coupling. The plasma frequency is Drude's, unscreened. All electrons are taken to have one mean free path λ, which isn't calculated. Correlations that make electrons heavier are left out."], "caution": "The crystal's structure or ground state is in some doubt; see the notes after the results.", "values": {"plasma_frequency_eV": 2.77, "rms_fermi_velocity_1e5_m_per_s": 3.57, "resistivity_times_mean_free_path_1e-16_ohm_m2": 23.8, "lowest_plasma_frequency_eV": 1.07, "highest_plasma_frequency_eV": 3.31, "resistivity_times_mean_free_path_along_best_axis_1e-16_ohm_m2": 16.8, "resistivity_times_mean_free_path_along_worst_axis_1e-16_ohm_m2": 137}, "structure": {"cell": {"a": 3.746, "c": 52.981}, "sites": [["Cu", "6c", 0, 0, 0.0856], ["Cu", "6c", 0, 0, 0.1998], ["Cu", "6c", 0, 0, 0.2874], ["Mg", "3a", 0, 0, 0], ["S", "6c", 0, 0, 0.2435], ["S", "6c", 0, 0, 0.3621], ["S", "6c", 0, 0, 0.4802]], "relaxed_in": "r²SCAN", "starting_structure": "a calculated one from the Materials Project"}, "ground_state": {"method": "r²SCAN", "program": "dft", "energy_above_hull_meV_per_atom": 31, "magnetic_order": "none"}, "notes_on_the_results": {"notes": ["The plasma frequency is 3.31 eV in the ab plane and 1.07 along c, with a root mean square of 2.77. On their own k-mesh, these sums have 0.38 states per eV and atom at the Fermi level.", "The resistivity times λ is 16.8 × 10⁻¹⁶ Ω m² in the ab plane and 137 along c, with a harmonic mean of 23.8.", "The remaining notes are on the crystal's structure and ground state.", "The crystal's relaxation began in space group Cm with 13 atoms in the primitive cell, and ended within 0.03 Å of the higher symmetry of space group R-3m.", "Learned potentials relaxed some other structures of this formula and put them higher, and DFT didn't calculate them, so one may still be lower."]}, "run_times": {"this_property": ["r²SCAN single point with band energies, 9 runs (13 atoms, 216 k-points): from 20 s (bands at 320 k-points) to 2.0 min (bands at 663 k-points) on 16 vCPUs, summing to 8.9 min.", "BoltzTraP2, band interpolation and Boltzmann transport, 4 runs (13 atoms, 11 bands): from 4 s (113 irreducible k-points) to 26 s (1,990 irreducible k-points) on 4 vCPUs (AMD EPYC), summing to 43 s.", "Together these used 2.4 vCPU-hours."]}}